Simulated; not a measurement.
{"formula": "Sc2Al3", "space_group": "Fdd2", "property": "orbital make-up of the electronic states", "method": {"name": "r²SCAN, with Löwdin's projections of the states", "program": "our DFT code", "known_error": "In our tests on 61 crystals, our DFT code and VASP agreed within 0.05 eV on a centre and 1 point on a share nine times in ten, but another choice of orbitals often changes a share by 10 to 60% of itself, and typically moves a centre by 0.1 eV, or by 0.3 for an early metal's d and 0.7 for a metal's p."}, "notes": ["Our DFT code projects the states on free atoms' orbitals, made orthogonal by Löwdin's method, and our own script averages over energy, so counts and shares are approximate.", "A shell's centre is the mean energy of the middle 80% of its filled states, over all its element's atoms, and its marks are the means around their 10% and 90% points. Its count includes its share of the bonds, so a formally empty shell has one too.", "Energies are from the Fermi level, and states are counted down to −17 eV. A shell may have gaps between its marks, so its centre is a mean and needn't be a level. Weight in a distant band can pull a mark far out, and the centre too.", "Densities of states are of both spins, and are converged to about 5%, except beside narrow peaks and in dips. Those at the Fermi level are averaged over about 0.1 eV, so beside a steep edge they take in its tail.", "The rest of the states lies in shells that aren't named, such as most elements' outer s, or in no orbital, as between the atoms. Most metals' empty p shells aren't projected on, so their neighbours' counts and shares take in part of that weight.", "The d shell of Sc is wide enough to take in part of the neighbours' states, so its weight in the filled states and at the Fermi level can be too high."], "values": {"filled_shells": {"Sc 3d": {"electrons_per_atom": 1.9, "centre_eV": -1.4, "lower_mark_eV": -4.3, "upper_mark_eV": -0.2}, "Al 3p": {"electrons_per_atom": 2.4, "centre_eV": -2.84, "lower_mark_eV": -6.6, "upper_mark_eV": -0.7}}, "states_at_the_fermi_level_per_eV_per_atom": 0.72, "mean_states_per_eV_per_atom_in_ranges_from_the_fermi_level": {"−1.5 to 0 eV": 0.64, "−0.3 to 0 eV": 0.71, "0 to 0.3 eV": 0.77, "0 to 1.5 eV": 0.56}, "shares_at_the_fermi_level_percent": {"Sc 3d": 66, "Al 3p": 23, "the rest": 10}, "states_at_the_fermi_level_per_eV_per_atom_of_its_element": {"Sc 3d": 1.19, "Al 3p": 0.28}}, "structure": {"cell": {"a": 9.69, "b": 14.088, "c": 5.626}, "sites": [["Sc", "16b", 0.0688, 0.1968, 0], ["Al", "8a", 0, 0, 0.1468], ["Al", "16b", 0.0678, 0.1159, 0.5071]], "relaxed_in": "r²SCAN", "starting_structure": "a calculated one, made by putting other elements into a structure from the Materials Project or the Crystallography Open Database and relaxing it with the learned potential PET-OMat"}, "ground_state": {"method": "r²SCAN", "program": "our DFT code", "energy_above_hull_meV_per_atom": 58, "magnetic_order": "none"}, "notes_on_the_results": {"notes": ["Within 1.5 eV of the Fermi level the density of states, per eV and atom and averaged over about 0.1 eV, is highest (0.83) at the upper end of that range. Within 1.5 eV of the Fermi level it is lowest (0.26) at +1.00 eV."]}, "run_times": {"this_property": ["Our DFT code, r²SCAN single point with density of states (10 atoms, 8×8×8 k-mesh, 14×14×14 k-mesh for the density of states): 45 s on 16 vCPUs (AMD EPYC)."]}}